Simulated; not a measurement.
{"formula": "La3Ru", "space_group": "Cmcm", "property": "Bader charges", "method": {"name": "r²SCAN, with Bader's analysis of the density", "program": "our DFT code", "known_error": "In our tests on over 100 crystals, our DFT code's and VASP's mean charges of an element differed by 0.01 e in the median, and by about 0.3 e at most, in perchlorates, where our DFT code's match a calculation with all the electrons."}, "notes": ["Sites are numbered by element in the order of the structure's list, and are given only where an element's atoms differ by 0.05 e or more.", "A Bader charge is not an oxidation state: in a salt it's usually smaller, and in an alloy it also counts how the atoms share the space.", "Our own script averages the atoms' charges, and gives any maximum of the density on a bond between two like atoms of a non-metal or metalloid to those atoms.", "Electrons between the atoms, as in an electride, count as an atom's unless the density has a maximum there."], "caution": "The crystal's structure or ground state is in some doubt; see the notes after the results.", "structure": {"cell": {"a": 4.004, "b": 12.7, "c": 9.952}, "sites": [["La", "4c", 0, 0.0904, 0.25], ["La", "8f", 0, 0.3542, 0.0776], ["Ru", "4c", 0, 0.7369, 0.25]], "relaxed_in": "r²SCAN", "starting_structure": "a calculated one from the Alexandria database"}, "values": {"mean_charges_e": {"La": 0.66, "Ru": -1.97}, "charges_of_unlike_sites_e": {"La1": 0.56, "La2": 0.7}, "mean_basin_volumes_Å3": {"La": 31.9, "Ru": 30.9}}, "ground_state": {"method": "r²SCAN", "program": "our DFT code", "energy_above_hull_meV_per_atom": 65, "magnetic_order": "none"}, "notes_on_the_results": {"notes": ["The remaining notes are on the crystal's structure and ground state.", "Another structure of this formula, one from the Materials Project in space group Pnma, lies 39 meV per atom below the crystal."]}, "run_times": {"this_property": ["Our DFT code, r²SCAN single point with Bader charges (8 atoms, 384 k-points): 58 s on 4 vCPUs (Intel Xeon)."]}}